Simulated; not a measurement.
{"formula": "Ag3IBr2", "space_group": "Imm2", "property": "relaxed structure and formation energy", "method": {"name": "r²SCAN+rVV10", "program": "dft"}, "notes": ["A learned potential took the relaxation's first steps, and DFT finished it. No distortion of lower symmetry was looked for, except any that an order of spins or orbitals brings, so the crystal may be unstable against one.", "The values with spin–orbit coupling rest on a further run, with no atom moved. All the others leave it out.", "The hull is built from a list of measured and predicted phases of these elements, in the same method. Most of those were relaxed by a learned potential and then loosely by DFT, which in a few left the potential's cell as it was.", "In our tests the cohesive energies of 22 transition metals missed by 0.4 eV per atom on average, and a compound carries its elements' errors in proportion.", "A label such as Ag1 counts that element's sites, in the structure's order.", "The formation energy is relative to fcc Ag, solid I₂ and solid Br₂.", "r²SCAN+rVV10 puts Cu's and Ag's filled d levels too high, so such a compound's gap is typically 1 to 2 eV too narrow, and can close.", "With spin–orbit coupling a gap in r²SCAN+rVV10 is usually too narrow, so it needn't be nearer the real one than the gap without."], "values": {"formation_energy_eV_per_atom": -0.321, "energy_above_hull_meV_per_atom": 59, "cohesive_energy_eV_per_atom": 2.64, "band_gap_eV": 1.51, "gap_is_direct": true, "least_direct_gap_eV": 1.51, "density_g_per_cm3": 5.42, "volume_Å3_per_atom": 31.15, "magnetic_order": "none", "formation_energy_with_spin_orbit_eV_per_atom": -0.312, "band_gap_with_spin_orbit_eV": 1.39, "least_direct_gap_with_spin_orbit_eV": 1.39, "dimensions_of_bonding": 3, "is_polar": true, "nearest_neighbours_Å": {"Ag–Br": 2.69, "Ag–I": 2.79}, "neighbours": {"Ag1": "2 Br at 2.69 Å and 2 I at 2.81 Å [AgBr₂I₂ tetrahedron, angles 107 to 119°]", "Ag2": "3 Br (2 at 2.69 and 1 at 2.71 Å) and 1 I at 2.79 Å [AgBr₃I tetrahedron, angles 107 to 115°]", "I": "4 Ag (2 at 2.79 and 2 at 2.81 Å)", "Br": "4 Ag (3 at 2.69 and 1 at 2.71 Å)"}, "lowest_mixture_of_other_formulas": [{"formula": "AgBr", "space_group": "Fm-3m", "share_of_atoms": 0.667, "formation_energy_eV_per_atom": -0.436, "structure_is_from": "the Materials Project"}, {"formula": "AgI", "space_group": "P6_3mc", "share_of_atoms": 0.333, "formation_energy_eV_per_atom": -0.269, "structure_is_from": "the Materials Project"}], "energy_above_that_mixture_meV_per_atom": 59}, "structure": {"cell": {"a": 4.54, "b": 13.547, "c": 6.077}, "sites": [["Ag", "2a", 0, 0, 0], ["Ag", "4d", 0, 0.3326, 0.0402], ["I", "2b", 0, 0.5, 0.7721], ["Br", "4d", 0, 0.1713, 0.7766]], "relaxed_in": "r²SCAN+rVV10", "before_relaxation": {"source": "a calculated one from the Alexandria database", "space_group": "Imm2", "cell": {"a": 4.548, "b": 13.621, "c": 6.395}, "sites": [["Ag", "2a", 0, 0, 0], ["Ag", "4d", 0, 0.3308, 0.0233], ["I", "2b", 0, 0.5, 0.7655], ["Br", "4d", 0, 0.169, 0.7651]]}}, "notes_on_the_results": {"notes": ["Through its 2 I and 2 Br, Ag1 shares corners with 12 Ag (Ag–Br/I–Ag 105 to 113°). Through its 1 I and 3 Br, Ag2 shares corners with 12 Ag (Ag–Br/I–Ag 105 to 115°).", "Another structure of this formula, one from Alexandria in space group Fdd2, is level with the crystal, and has nearly the same volume.", "No moments survive from a start with parallel spins.", "The band gap is direct, at Γ."], "on_the_method": {"known_error": "On compounds with a large volume per atom in our tests, it missed measured formation enthalpies by 0.06 eV per atom and volumes by 1.7% on average. Its competing phases and elements may have used any of our builds. Put on one zero, their energies agreed within 0.13 meV per atom in nine of ten, but about one magnetic run in fifty ended in another state."}}, "run_times": {"relaxation_and_ground_state": ["The learned potential PET-MAD, first guess at the structure, which DFT may not use (6 atoms): 14 s on 4 vCPUs (AMD EPYC).", "r²SCAN+rVV10 single point, 3 runs (6 atoms): from 4 s (36 k-points) to 9 s (192 k-points) on 4 vCPUs (AMD EPYC), summing to 21 s.", "r²SCAN+rVV10 relaxation (6 atoms, 48 k-points, 7 steps): 14 s on 4 vCPUs (AMD EPYC).", "r²SCAN+rVV10 single point with band energies, 2 runs (6 atoms, 48 k-points): 4 s (bands at 4 k-points) and 9 s (bands at 78 k-points) on 4 vCPUs (AMD EPYC).", "r²SCAN+rVV10+SOC single point with band energies (6 atoms, 36 k-points, bands at 9 k-points): 10 s on 4 vCPUs (AMD EPYC).", "r²SCAN+rVV10+SOC single point with band energies (6 atoms, 36 k-points, with a search for the band edges over many further k-points): 12 s on 16 vCPUs (AMD EPYC).", "Together these used 8.0 vCPU-minutes."]}}